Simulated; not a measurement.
{"formula": "Mn3O4F2", "space_group": "P2_1/c", "property": "band gap", "method": {"name": "HSE06, without phonons or spin–orbit coupling", "program": "dft", "known_error": "In our tests on 44 magnetic insulators of 3d metals, HSE06 missed the measured gap, mostly an edge of absorption, by 0.7 eV on average, and was usually too wide."}, "notes": ["The least direct gap is taken within one spin.", "HSE06's band edges were sought on its k-mesh, at points where the ground state's bands lie at or near their edges, and where its own levels pointed to a narrower gap. So a place that symmetry doesn't fix is usually taken from those bands, and is only rough.", "HSE06 can hold up moments and open a false gap in a compound that is really a metal, as many with one d electron or a mixed valence are.", "Coordinates of k are in the reciprocal axes of the conventional cell.", "The remaining notes are on the crystal's structure and ground state.", "r²SCAN+U can choose the wrong magnetic order, or give one to a crystal that really has none.", "With a U, an order of the d orbitals can distort a crystal far more than it really does."], "values": {"band_gap_eV": 1.72, "gap_type": "indirect", "valence_top_at": "near k = (0.33, 0, 0.36)", "conduction_bottom_at": "near k = (0.2, 0, 0.2)", "least_direct_gap_eV": 1.79, "least_direct_gap_at": "near k = (0.29, 0.06, 0.19)", "sizes_of_the_largest_moments_within_atomic_spheres_μB": {"Mn": 3.37}}, "structure": {"cell": {"a": 5.478, "b": 13.814, "c": 5.46, "beta": 113.54}, "sites": [["Mn", "4e", 0.2036, 0.175, 0.289], ["Mn", "4e", 0.2513, 0.5004, 0.2514], ["Mn", "4e", 0.2899, 0.674, 0.7083], ["O", "4e", 0.086, 0.0671, 0.4174], ["O", "4e", 0.1283, 0.731, 0.3521], ["O", "4e", 0.3512, 0.2331, 0.6189], ["O", "4e", 0.4141, 0.5659, 0.5912], ["F", "4e", 0.0823, 0.1065, 0.9468], ["F", "4e", 0.4443, 0.6118, 0.0863]], "relaxed_in": "r²SCAN+U (U = 1.7 eV on Mn)", "starting_structure": "a calculated one from the Materials Project"}, "ground_state": {"method": "r²SCAN+U", "program": "dft", "energy_above_hull_meV_per_atom": 31, "band_gap_eV": 0.49, "magnetic_order": "ferromagnetic"}, "notes_on_the_results": {"notes": ["At their nearest, the two edges' k-points lie 0.30 Å⁻¹ apart.", "Both edges belong to the majority spin.", "The remaining notes are on the crystal's structure and ground state.", "The crystal's relaxation began in space group Pnnm with 18 atoms in the primitive cell, and didn't keep that symmetry."]}, "run_times": {"this_property": ["HSE06 single point with band energies (36 atoms, 20 k-points, bands at 9 k-points, spin-polarised): 3.0 min on 16 vCPUs (AMD EPYC)."]}}